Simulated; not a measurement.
{"formula": "Mg2ZnTe3", "space_group": "Cc", "property": "surface energy and band edges", "of": {"face": "(1 0 1)", "terminations": ["Mg2ZnTe3, with Mg2ZnTe3 at 2.24 Å beneath it as cut", "Mg2ZnTe3, with Mg2ZnTe3 at 2.24 Å beneath it as cut"]}, "method": {"name": "r²SCAN+rVV10 on a slab, with HSE06 for the band edges that are marked so", "program": "dft", "known_error": "In our tests on ten faces, ionisation energies were on average 0.4 eV off in HSE06 and 0.8 in r²SCAN, and up to 1.1 and 1.7 too low (MgO), and seven faces' affinities 0.3 and 0.4 eV off on average, and up to 0.9 and 1.2; the surface energy is untested."}, "notes": ["The cut breaks 4.7 Mg–Te (2.77 to 2.80 Å) and 2.4 Zn–Te (2.65 to 2.66 Å) bonds per nm², for the two new faces together.", "The slab's two sides end in the same planes, but their atoms may lie differently, so its energy and stress are their means, and any pair of numbers has one for each.", "The slab is bare and stoichiometric. A learned potential (PET-OMat) chose its cut and starting positions, from which r²SCAN+rVV10 relaxed it, with its middle held. A reconstruction may have been missed.", "The remaining notes are on the crystal's structure and ground state.", "The gap in r²SCAN+rVV10 is typically 20 to 30% too narrow, by our tests.", "With spin–orbit coupling a gap in r²SCAN+rVV10 is usually too narrow, so it needn't be nearer the real one than the gap without."], "values": {"mean_surface_energy_J_per_m2": 0.45, "ionisation_energy_eV": [5.86, 5.86], "electron_affinity_eV": [3.26, 3.25], "ionisation_energy_hse06_eV": [6.11, 6.1], "electron_affinity_hse06_eV": [3.17, 3.17], "mean_tensile_surface_stress_averaged_over_directions_N_per_m": 0.2, "outer_atoms_move_out_from_slab_middle_A": [{"Te": 0.19, "Mg": -0.49, "Zn": -0.58}, {"Te": {"least": 0.11, "greatest": 0.24}, "Mg": -0.5, "Zn": -0.59}]}, "structure": {"cell": {"a": 7.737, "b": 13.444, "c": 7.714, "beta": 109.17}, "sites": [["Mg", "4a", 0, 0.0841, 0], ["Mg", "4a", 0.0006, 0.253, 0.5006], ["Zn", "4a", 0.0012, 0.4199, 0.0014], ["Te", "4a", 0.3633, 0.4159, 0.1189], ["Te", "4a", 0.3799, 0.2421, 0.6199], ["Te", "4a", 0.3824, 0.077, 0.1364]], "relaxed_in": "r²SCAN+rVV10", "starting_structure": "a calculated one from the Alexandria database", "slab": {"atoms": 96, "thickness_A": 17.9, "surface_cell": {"a": 12.59, "b": 13.44, "gamma": 90.0}}}, "ground_state": {"method": "r²SCAN+rVV10", "program": "dft", "energy_above_hull_meV_per_atom": 14, "magnetic_order": "none"}, "notes_on_the_results": {"notes": ["The values leave out spin–orbit coupling, which takes the crystal's gap from 2.60 to 2.35 eV, and can move both band edges."]}, "run_times": {"this_property": ["The learned potential PET-OMat, first guess at the structure, which DFT may not use (12 atoms): 13 s on 4 vCPUs (AMD EPYC).", "The learned potential PET-OMat, screening and relaxations of candidate slabs, 3 runs (at most 128 atoms): from 36 s (1 face) to 3.9 min (15 faces) on 16 vCPUs (Intel Xeon), summing to 5.2 min.", "r²SCAN+rVV10 relaxation in a fixed cell, 6 runs (cell with vacuum): from 26 s (24 atoms, 9 k-points, 4 steps) to 2.4 min (96 atoms, 4 k-points, 4 steps) on 16 vCPUs (AMD EPYC), summing to 7.2 min.", "r²SCAN+rVV10 single point, 10 runs (cell with vacuum): from 16 s (24 atoms, 9 k-points) to 78 s (96 atoms, 4 k-points) on 16 vCPUs (AMD EPYC), summing to 7.3 min.", "r²SCAN+rVV10 single point, 4 runs: from 19 s (12 atoms, 33 k-points) to 30 s (24 atoms, 4 k-points, cell with vacuum) on 4 vCPUs (AMD EPYC), summing to 94 s.", "r²SCAN+rVV10 single point with band energies, 3 runs (cell with vacuum): from 50 s (36 atoms, 9 k-points, bands at 20 k-points) to 4.9 min (96 atoms, 4 k-points, bands at 12 k-points) on 16 vCPUs (AMD EPYC), summing to 9.6 min.", "r²SCAN+rVV10 single point with band energies (12 atoms, 3×3×3 k-mesh, bands at 1 k-point): 12 s on 4 vCPUs (AMD EPYC).", "HSE06 single point with band energies (12 atoms, 3×3×3 k-mesh, bands at 3 k-points): 56 s on 16 vCPUs (Intel Xeon).", "HSE06 single point, 3 runs (cell with vacuum): from 38 s (24 atoms, 4 k-points) to 2.3 min (60 atoms, 2 k-points) on 16 vCPUs (AMD EPYC), summing to 4.1 min.", "Together these used 9.3 vCPU-hours.", "These runs were for 3 cuts of its faces together."]}}